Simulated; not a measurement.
{"formula": "Tl4Bi2S5", "space_group": "Pnma", "property": "spin–orbit splittings at the band edges", "method": {"name": "r²SCAN with spin–orbit coupling", "program": "dft", "known_error": "In our tests on 11 semiconductors with no atom heavier than tellurium, r²SCAN's split-off energies were typically 5% under the measured ones (in Carrier and Wei, arXiv:cond-mat/0403409), while its gaps are usually too narrow, and its spin splittings have had only one test against measurement (Sakano et al., arXiv:1205.3005)."}, "notes": ["The bands, and so the gap, were made self-consistent with spin–orbit coupling, with no atom moved.", "The crystal has an inversion, which with time reversal keeps every level twofold, so no band's spins are split.", "Coordinates of k are in the reciprocal axes of the conventional cell.", "The remaining notes are on the crystal's structure and ground state.", "The ground state's band edges weren't searched for again with spin–orbit coupling, so its gap with that may be too wide. The ground state's two gaps alone don't show whether spin–orbit coupling has inverted the bands.", "Without spin–orbit coupling, the gap in r²SCAN+rVV10 of a compound of Pb, Bi or Po can be far wider than the real one, as it is in PbTe and Bi₂Te₃.", "With spin–orbit coupling a gap in r²SCAN+rVV10 is usually too narrow, unless the bands are inverted, so it needn't be nearer the real one than the gap without."], "caution": "Some of these results are doubtful; see the notes after them.", "structure": {"cell": {"a": 16.827, "b": 4.087, "c": 17.404}, "sites": [["Tl", "4c", 0.075, 0.25, 0.0825], ["Tl", "4c", 0.3044, 0.25, 0.0806], ["Tl", "4c", 0.3161, 0.25, 0.4338], ["Tl", "4c", 0.3152, 0.25, 0.7314], ["Bi", "4c", 0.0591, 0.25, 0.4114], ["Bi", "4c", 0.0709, 0.25, 0.7578], ["S", "4c", 0.0474, 0.25, 0.9085], ["S", "4c", 0.0463, 0.25, 0.2573], ["S", "4c", 0.0682, 0.25, 0.5823], ["S", "4c", 0.3169, 0.25, 0.2681], ["S", "4c", 0.3328, 0.25, 0.9013]], "relaxed_in": "r²SCAN+rVV10", "starting_structure": "a measured one from the Crystallography Open Database"}, "values": {"r²SCAN_gap_without_the_coupling_eV": 1.14, "r²SCAN_gap_with_the_coupling_eV": 0.88, "valence_top_at": "near k = (0, 0, 0.17)", "conduction_bottom_at": "zone-boundary point k = (0, 0.5, 0.5)", "valence_spin_splitting_meV": 0, "valence_spin_splitting_coefficient_α_eV_Å": 0, "conduction_spin_splitting_meV": 0, "conduction_spin_splitting_coefficient_α_eV_Å": 0}, "ground_state": {"method": "r²SCAN+rVV10", "program": "dft", "energy_above_hull_meV_per_atom": 0, "magnetic_order": "none"}, "notes_on_the_results": {"notes": ["In so narrow a gap the coupling may have inverted the bands, which this calculation doesn't check.", "Without the coupling, neither edge is a threefold level that lies clear of the other bands, so no split-off energy is given."]}, "run_times": {"this_property": ["r²SCAN single point (44 atoms, 8 k-points): 29 s on 4 vCPUs (AMD EPYC).", "r²SCAN single point (44 atoms, 40 k-points): 20 s on 16 vCPUs (AMD EPYC).", "r²SCAN single point with band energies, 2 runs (44 atoms, 8 k-points): 21 s (bands at 21 k-points) and 39 s (bands at 36 k-points) on 16 vCPUs (AMD EPYC).", "r²SCAN+SOC single point with band energies (44 atoms, 8 k-points, with a search for the band edges over many further k-points): 57 s on 16 vCPUs (AMD EPYC).", "Together these used 38 vCPU-minutes."]}}